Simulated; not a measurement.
{"formula": "Rh3SbTe", "space_group": "Pmc2_1", "property": "Mössbauer parameters", "of": {"nucleus": "121Sb"}, "method": {"name": "r²SCAN", "program": "dft", "known_error": "In our tests its isomer shifts missed 16 measured ones by 0.5 mm/s on average, and its quadrupole couplings missed 83 measured ones of various elements, three of them Sb's, by 10% in the median."}, "notes": ["The parameters are for atoms at rest. Velocities are for the γ ray of 37.13 keV. The coupling is eQVzz, for the ground level's tabulated quadrupole moment Q of −543 mb (Stone, IAEA, INDC(NDS)-0833, 2021).", "The isomer shift is against InSb, from the density at the nucleus by a straight line that is fitted to the measured shifts of 16 sites. In our tests that line put InSb itself at +0.47 mm/s, and not at zero. How well it ranks similar crystals hasn't been tested.", "Spin–orbit coupling is left out, which can move the gradients at and beside Sb and Te. In our tests it moved some heavy elements' by next to nothing, and Bi's in Bi₂Se₃ by over half."], "structure": {"cell": {"a": 4.114, "b": 7.551, "c": 6.259}, "sites": [["Rh", "2a", 0, 0.0687, 0], ["Rh", "2a", 0, 0.3029, 0.4004], ["Rh", "2b", 0.5, 0.1794, 0.6861], ["Sb", "2b", 0.5, 0.1519, 0.2551], ["Te", "2a", 0, 0.3687, 0.7967]], "relaxed_in": "r²SCAN", "starting_structure": "a calculated one from the Alexandria database"}, "values": {"sites": {"Sb": {"isomer_shift_mm_per_s": 1.69, "quadrupole_coupling_mm_per_s": -9.17, "Vzz_1e21_V_per_m2": 20.9, "asymmetry": 0.08, "Vzz_axis": "at 88° to its shortest bond (to Rh)"}}}, "ground_state": {"method": "r²SCAN", "program": "dft", "energy_above_hull_meV_per_atom": 33, "magnetic_order": "none"}, "notes_on_the_results": {"notes": ["By Löwdin's projections, Sb's valence shell holds 1.55 s and 3.21 p electrons, of which the p orbital along the axis of Vzz holds 1.00 electrons, and the two across it 1.10 each on average. These counts move charge from anions to cations, so they compare only between sites with like neighbours, and to about 0.03 electron. In our tests an imbalance of under 0.2 electron followed the gradient poorly. In a few test crystals an s electron was worth about −19 mm/s of shift, and a p electron +1."]}, "run_times": {"this_property": ["r²SCAN single point with electric field gradients, 2 runs (10 atoms): 20 s (924 k-points) and 41 s (2,016 k-points) on 16 vCPUs (AMD EPYC).", "r²SCAN single point (10 atoms, 450 k-points): 72 s on 4 vCPUs (AMD EPYC).", "Together these used 21 vCPU-minutes."]}}